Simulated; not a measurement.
{"formula": "LiSO3Cl", "space_group": "C2/m", "property": "lattice thermal conductivity", "of": {"temperature_K": 300}, "method": {"name": "the phonons' Boltzmann equation with three-phonon, four-phonon and isotope scattering, and wave-like tunnelling between branches, on forces from r²SCAN+rVV10", "program": "The DFT code, phono3py 4.13 and FourPhonon 1.3, with our own scripts for the force constants", "known_error": "In our tests near 300 K, some in PBEsol, crystals that were too anharmonic for this method or had imaginary modes came out at 0.3 to 4 times the measured value."}, "notes": ["The crystal is taken as perfectly ordered, and any mixing of its elements on one kind of site, as in a solid solution, would usually lower the conductivity, and greatly if their masses differ widely.", "An element's sites are numbered in the order in which the structure lists them.", "Wavevectors q are in the reciprocal axes of the conventional cell.", "The remaining notes are on the crystal's structure and ground state.", "The gap in r²SCAN+rVV10 is typically 20 to 30% too narrow, by our tests."], "caution": "Some of these results are doubtful; see the notes after them.", "structure": {"cell": {"a": 8.715, "b": 7.554, "c": 5.845, "beta": 93.71}, "sites": [["Li", "4g", 0, 0.1918, 0], ["S", "4i", 0.2942, 0, 0.2192], ["Cl", "4i", 0.283, 0, 0.567], ["O", "4i", 0.1325, 0, 0.1334], ["O", "8j", 0.1271, 0.3384, 0.8309]], "relaxed_in": "r²SCAN+rVV10", "starting_structure": "a calculated one, made by putting other elements into a structure from the Materials Project or the Crystallography Open Database and relaxing it with the learned potential PET-OMat"}, "values": {"conductivity_W_per_m_K": null}, "ground_state": {"method": "r²SCAN+rVV10", "program": "dft", "energy_above_hull_meV_per_atom": 0, "magnetic_order": "none"}, "notes_on_the_results": {"notes": ["The conductivity isn't settled, since the calculation gives its phonons a mean width of 25.5% of their frequencies, counting none as over 100%, which is too wide for the method, whose limit is 8%. That width may be the method's error, since the crystal has stiff bonds, with phonons up to 1367 cm⁻¹, and where such bonds swing, as in a molecular ion, this method can overstate four-phonon scattering. Without four-phonon scattering, whose calculated rates are unsure once they are so high, the mean width would be 6.5%. The fitted force constants give no imaginary phonon.", "Much of the heat would pass by tunnelling between modes, which this method overestimates in a crystal of weakly bound layers, chains or molecules. The solution itself came to 0.77 W/(m K), as a mean over directions. That and the figures below may be far off, and count as no values. In our tests, crystals that were too anharmonic mostly came out at 0.4 to 0.9 times their measured conductivities, but CuI at 4 times. The force constants were fitted to the forces in 118 randomly displaced supercells, with Born charges found by perturbation theory with r²SCAN.", "By direction, the solution came to 0.90 W/(m K) along a, 0.82 along b and 0.58 along c. The lowest isn't settled, since much of it is tunnelling between modes, which this method overestimates across weakly bound layers or chains.", "The heat capacity is 1.80 MJ/(m³ K). In displacements as large as classical thermal motion's, the cubic forces are 14% of the harmonic ones. The strongest bonds set that figure, which says little of a loosely held atom. Over all the modes, most of which carry little heat, the phonons' widths are on average 25.5% of their frequencies, and would be 6.5% without four-phonon scattering. Four-phonon collisions make 47% of the scattering of those that carry the heat.", "Half of the heat is carried by phonons below 131 cm⁻¹, and nine tenths below 607, in a spectrum that reaches 1367 and whose widest gap runs from 654 to 1069. Half is carried by free paths of over 0.56 nm, in modes that hold 7.4% of the heat capacity. Half is carried by phonons that are faster than 1.7 km/s, and half by those that live longer than 0.39 ps. These medians follow whichever modes still carry the heat, so more scattering can raise them.", "By frequency, in steps of 100 cm⁻¹ from zero, the shares of the heat are 46, 7, 5, 17, 11, 3 and 11%, with 1% above 700. By branch, counted from the lowest at each wavevector, the first 6 carry 13, 21, 4, 3, 1 and 2%, and the other 30 together 56%.", "These are the 8 modes with the largest shares of the heat on this mesh of 630 wavevectors, each with its number of equivalent wavevectors, its frequency, speed and lifetime, and their joint share: branch 2 at q = (0, 1/7, 1/9), ×4, 19 cm⁻¹, 3.4 km/s, 2.3 ps, 2.5%; branch 2 at q = (0, 0, 1/9), ×2, 17 cm⁻¹, 2.9 km/s, 5.1 ps, 2.2%; branch 2 at q = (1/5, 1/7, −1/9), ×4, 22 cm⁻¹, 2.9 km/s, 2.5 ps, 1.9%; branch 2 at q = (1/5, 0, 0), ×2, 19 cm⁻¹, 2.7 km/s, 3.6 ps, 1.8%; branch 2 at q = (1/5, 0, −1/9), ×2, 20 cm⁻¹, 3.0 km/s, 3.2 ps, 1.6%; branch 1 at q = (0, 1/7, 0), ×2, 10 cm⁻¹, 1.4 km/s, 9.5 ps, 1.0%; branch 2 at q = (1/5, 1/7, 1/9), ×4, 29 cm⁻¹, 3.1 km/s, 0.81 ps, 0.7%; branch 30 at q = (0, 1/7, 1/9), ×4, 631 cm⁻¹, 6.1 km/s, 0.51 ps, 0.6%. The modes nearest Γ also stand for the longer waves that the mesh misses, so their shares, and those of the lowest frequencies, depend on the mesh. The four-phonon rates are sampled at random, so the lifetime and share of a mode that is scattered mostly that way can be far off.", "It would be 51% higher without four-phonon scattering, 1% higher with one isotope of each element, and the same by relaxation times, which treat every collision as resisting the flow. Tunnelling between modes gives 71% of it, or 0.54 W/(m K), which is left out of the shares of the heat above. In grains of 100 nm, whose walls scatter every phonon, it is 0.76 W/(m K), or 99% as much. That includes 0.54 W/(m K) of tunnelling, which was calculated again with the walls' scattering added to the modes' widths. Of the heat in those grains, tunnelling aside, half is carried below 142 cm⁻¹ and nine tenths below 607, and the lowest three branches carry 37%. Tunnelling isn't calculated again for the mean values without four-phonon scattering and with one isotope of each element, but is held at 0.54 W/(m K).", "By the fitted force constants, the lowest optical mode at Γ is 26 cm⁻¹, with 52% of its kinetic energy on Cl and 45% on O (45% on O2); and the lowest mode of the waves that double the cell, at q = (1/2, 1/2, 1/2), is 25 cm⁻¹, with 43% of its kinetic energy on Cl, 33% on O (21% on O2 and 11% on O1) and 20% on S. Under 40 cm⁻¹ the fit can be off by tens of cm⁻¹, and can hide a weak instability. A mode can be low because its atoms are heavy, so these shares needn't show which atom is held most loosely.", "At 300 K its phonons are strongly damped. Heat then also shifts their frequencies, which is left out, and can change the value by a third or more. The widths and the four-phonon share may be too high, and the conductivity too low, since the crystal has stiff bonds, with phonons up to 1367 cm⁻¹, and where such bonds swing, as in a molecular ion, this method can overstate four-phonon scattering.", "In its harmonic spectrum, by frozen waves, a mode at Γ or on the zone's boundary is too soft, beside the calculation's noise, to be sure of its frequency or that it's real.", "The remaining notes are on the crystal's structure and ground state.", "The crystal's relaxation moved far from the starting structure."]}, "run_times": {"this_property": ["Drawing of randomly displaced supercells: 3 s on 4 vCPUs (Intel Xeon).", "r²SCAN+rVV10 single point, 30 runs: from 12 s (36 atoms, 6 k-points) to 23 s (48 atoms, 4 k-points) on 4 vCPUs (Intel Xeon), summing to 8.3 min.", "r²SCAN+rVV10 single point, 92 runs: from 4 s (36 atoms, 9 k-points) to 24 s (60 atoms, 2×2×2 k-mesh) on 16 vCPUs, summing to 17 min.", "r²SCAN DFPT permittivity and Born charges with their ground state (12 atoms, 48 k-points, further k-points of its own for the field's response): 20 s on 16 vCPUs (Intel Xeon).", "phono3py and FourPhonon, phonon Boltzmann transport with three-phonon scattering and randomly sampled four-phonon processes, after a fit of force constants to given forces (12 atoms, 630 three-phonon q-points): 4.5 min on 16 vCPUs (Intel Xeon).", "Together these used 6.3 vCPU-hours."]}}